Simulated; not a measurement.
{"formula": "Ni8ZnP2", "space_group": "P-1", "property": "optical response and colour of a metal", "method": {"name": "r²SCAN", "program": "dft", "known_error": "In our tests on 21 metals, its reflectance near 633 nm missed the measured one by 4 percentage points in the median, but by 19 to 28 in copper, TiN and AuAl₂, and in an earlier test by 38 in VN."}, "notes": ["The spectrum is that of independent particles, without local fields or spin–orbit coupling. The free electrons' damping isn't calculated, but taken as 0.1 eV. The transitions between bands are smeared by 0.1 eV, and their lifetimes, which would smooth peaks and dips, are left out.", "A reflectance is a flat surface's at normal incidence, and the colour is that of its mirror reflection in daylight. They and ε are means over polarisations. The film is free-standing and has that mean ε, and the sunlight is AM1.5G. The sphere is far smaller than the wavelength, and a value for a range is a mean over photon energy.", "The lowest plasmon is taken as the first energy at which ε₁ rises through zero with an ε₂ under 2, or under 5 if that zero is sharp. The strongest peak of energy loss can lie far higher. Over 8 eV ε₁ often grazes zero, so the plasmon can be many eV wide, and another zero could have counted. Its energy hasn't been tested against measurement."], "structure": {"cell": {"a": 4.312, "b": 4.938, "c": 6.376, "alpha": 109.48, "beta": 103.32, "gamma": 99.4}, "sites": [["Ni", "2i", 0.1451, 0.8914, 0.3582], ["Ni", "2i", 0.2031, 0.4192, 0.3809], ["Ni", "2i", 0.25, 0.5798, 0.9713], ["Ni", "2i", 0.3894, 0.8969, 0.7637], ["Zn", "1a", 0, 0, 0], ["P", "2i", 0.3939, 0.3059, 0.682]], "relaxed_in": "r²SCAN", "starting_structure": "a calculated one from the Alexandria database"}, "values": {"unscreened_plasma_energy_of_free_electrons_eV": 3.29, "least_unscreened_plasma_energy_over_polarisations_eV": 2.7, "polarisation_of_plasmon_and_onset": "in the direction in which the crystal conducts best", "lowest_plasmon_eV": 18.95, "interband_onset_eV": null, "reflectance_percent": {"450 nm": 48, "550 nm": 53, "633 nm": 57, "650 nm": 58}, "permittivity_at_633_nm": {"ε1": -4.5, "ε2": 17}, "interband_ε2": {"0.5 eV": 83, "0.75 eV": 59, "1 eV": 44, "1.25 eV": 32, "1.5 eV": 26, "2 eV": 17, "3 eV": 11, "5 eV": 7.1}, "plasmonic_quality_−ε1/ε2_at_633_nm": 0.26, "colour_CIELAB": {"L*": 78, "a*": 2, "b*": 5, "C*": 5}, "sunlight_absorbed_by_an_opaque_piece_percent": 40, "daylight_through_a_10_nm_film_percent": 28, "width_of_hyperbolic_range_eV": 0.0, "absorption_of_a_small_sphere_in_water_um2_per_um3": {"400 to 700 nm": 19, "700 to 1350 nm": 5.0}, "mean_interband_ε2_from_800_to_2500_nm": 46}, "ground_state": {"method": "r²SCAN", "program": "dft", "energy_above_hull_meV_per_atom": 53, "magnetic_order": "none"}, "notes_on_the_results": {"notes": ["The free electrons' plasma energy is 3.29 eV (3.9 at 7° from a, 3.1 at 49° from c and 2.7 at 29° from b). The plasmon is given for light polarised in the direction in which the crystal conducts best. That polarisation's ε₁ first rises through zero at 3.42 eV, but with an ε₂ of 9.7 that is too damped to count as a plasmon. The lowest zero that is sharp, or has little loss, is the plasmon at 18.95 eV.", "For light polarised in the direction in which the crystal conducts best, the ε₂ of the transitions between bands is already over 1 at 0.3 eV, the lowest energy that is looked at, so no onset is given. A clear window, in which it stays under 1 just above the plasmon, is looked for only where the plasmon lies under 5 eV.", "At 633 nm, depending on the polarisation, the reflectance runs from 55 to 59%, a contrast of 3 points by the unrounded values.", "The absorption of a small sphere of it in water has no strong, clear peak between 0.5 and 5 eV, but rises to 61 μm² per μm³ by 5 eV. The sphere's plasmon needs ε₁ near −3.5 and a small ε₂.", "From 6.13 eV to 8 eV, the highest that is looked at, ε₁ is negative for one polarisation and positive for another, and that is the widest of several such stretches. But to count as hyperbolic it has to be larger in size than ε₂ in both, and no such range is 0.05 eV wide. Within that stretch it comes nearest at 6.51 eV, where ε is −0.86 + 5.9i at 31° from a and 0.93 + 6.3i at 15° from b."]}, "run_times": {"this_property": ["r²SCAN single point with independent-particle optics (11 atoms, 588 k-points, 166 bands, k·p interpolation between the k-points): 2.0 min on 16 vCPUs (AMD EPYC)."]}}